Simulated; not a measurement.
{"formula": "Ba2Ti5O9", "space_group": "Pmm2", "property": "magnetic ordering temperature, exchange couplings and magnons", "method": {"name": "r²SCAN linear response, with a classical Monte Carlo", "program": "The DFT code and UppASD 6.0.2", "known_error": "On insulators it came within a fifth of the measured ordering temperature for 10 of 16 in our first test, but within a quarter for only 3 of 11 in a second, where it gave 0.5 to 5 times the measured one."}, "notes": ["The spins are turned slightly, with all the electrons free to relax, and the energy is mapped on E = −Σ J e·e over pairs of unit vectors, so a positive J favours parallel spins.", "The response is on a k-mesh of 216 points, with 332 empty bands and a smearing of 0.1 eV.", "The response leaves out the U with which the crystal was relaxed.", "The Curie–Weiss temperature is much rougher than an ordering temperature, and can have the wrong sign where couplings compete.", "An element's sites are numbered as they come in the structure.", "The remaining notes are on the crystal's structure and ground state.", "r²SCAN+U can choose the wrong magnetic order, or give one to a crystal that really has none.", "A U can give moments to a compound with one d electron that really has none, as it does the metal SrVO₃, and VO₂, whose ions really pair.", "With a U, an order of the d orbitals can distort a crystal far more than it really does."], "caution": "Some of these results are doubtful; see the notes after them.", "values": {"neel_temperature_K": null}, "structure": {"cell": {"a": 4.041, "b": 12.231, "c": 4.023}, "sites": [["Ba", "2g", 0, 0.3349, 0], ["Ti", "1a", 0, 0, 0.4984], ["Ti", "1c", 0.5, 0, 0.9988], ["Ti", "1d", 0.5, 0.5, 0.4855], ["Ti", "2h", 0.5, 0.1779, 0.4997], ["O", "1a", 0, 0, 0.9997], ["O", "1b", 0, 0.5, 0.511], ["O", "1d", 0.5, 0.5, 0.0204], ["O", "2g", 0, 0.1681, 0.5046], ["O", "2h", 0.5, 0.1683, 0.0076], ["O", "2h", 0.5, 0.3379, 0.5106]], "relaxed_in": "r²SCAN+U (U = 1.4 eV on Ti)", "starting_structure": "a calculated one, made by putting other elements into a structure from the Materials Project or the Crystallography Open Database and relaxing it with the learned potential PET-OMat"}, "ground_state": {"method": "r²SCAN+U", "program": "dft", "energy_above_hull_meV_per_atom": 40, "magnetic_order": "antiferromagnetic"}, "notes_on_the_results": {"notes": ["Since this calculation closes the gap, none of the figures below is given as a value.", "In this calculation it is a metal, although the ground state has a gap, so what follows are a metal's couplings and may be far from the insulator's. Its spins are Ti1 0.51 μB, with what they induce around them. The moments on Ti2 (0.17 μB) and Ti4 (0.17 μB) count as induced, and not as spins.", "The chief couplings in meV, each with the first atom's number of such neighbours and how their spins lie: Ti1–Ti1 −9.3 (2 at 4.02 Å, opposed), +29.2 (2 at 4.04 Å, parallel), −6.1 (4 at 5.70 Å, opposed), +2.1 (2 at 8.08 Å, parallel), −0.46 (2 at 12.23 Å, parallel).", "All of one atom's couplings add up to: Ti1 +108 meV. In such a sum each counts as positive where it favours this order. The model fades them out between 7 and 14 Å, and each sum is of the faded ones, though the chief couplings are given whole. In the model, parallel spins lie 45 meV per spin above this order, with the structure held.", "Cooled in UppASD, the model ends in another collinear order, 0.20 meV per spin below this order. That gain is only 0.4% of the cooled state's energy. In that state the Ti1–Ti1 pairs at 12.23 Å that are parallel in this order have a mean cosine of −1.00, and the Ti1–Ti1 pairs at 12.88 Å that are opposed in this order have a mean cosine of +1.00. It differs only in how its layers are stacked, so it counts as the same.", "In a classical Monte Carlo (UppASD) it orders at 217 K, against 420 K in mean field. In one direction its order has next to no stiffness, since its layers or chains are hardly coupled or since couplings cancel, and a lone layer or chain of such spins never quite orders. So the Monte Carlo's figure is only an estimate: the temperature at which the order spreads across the finite sample that was simulated, or across one of its layers. Whether and where the real crystal orders would depend on its anisotropy and on quantum fluctuations, which are left out. The Curie–Weiss temperature is +68 K.", "Since this order isn't stable in the model, it has no magnons.", "The remaining notes are on the crystal's structure and ground state.", "The crystal's relaxation began in space group P4/mmm with 16 atoms in the primitive cell, and didn't keep that symmetry.", "The lowest calculated mixture of competing phases rests on the fitted energy of Ti, with which that metal's compounds are usually off by 0.1 eV for each of its atoms, and seldom by over 0.3. Alloys and other metal-rich compounds of Ti are left out in r²SCAN+U, and one of them might lower the mixture.", "Against the structure on which the magnetic orders were first compared, the lowest one's relaxation shifts atoms by up to 0.07 Å."]}, "run_times": {"this_property": ["r²SCAN single point (32 atoms, 48 k-points, spin-polarised, light settings): 46 s on 16 vCPUs (AMD EPYC).", "r²SCAN single point with exchange couplings (32 atoms, 216 k-points, spin-polarised): 38 min on 32 vCPUs (AMD EPYC).", "UppASD, classical Heisenberg Monte Carlo temperature scan with the model's ground state (2 spins and 54 couplings per cell, supercells of some thousands of spins): 31 s on 16 vCPUs (Intel Xeon).", "Together these used 21 vCPU-hours."]}}